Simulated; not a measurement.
{"formula": "Ge2As2Te5", "space_group": "P-3m1", "property": "phonon-limited carrier mobility", "of": {"carriers": "electrons"}, "method": {"name": "An attempt at the iterated Boltzmann equation with all phonons and electron–phonon matrix elements in PBEsol at the structure given, dipoles and quadrupoles included, on bands that our own script fitted to HSE06's, with spin–orbit coupling in the bands but not in the permittivities", "program": "ABINIT 10.8.3, and our DFT code for HSE06's bands", "known_error": "In our tests it found imaginary phonons in several crystals that exist at 300 K, among them halides of silver and thallium, and cubic perovskites."}, "notes": ["The phonon that bends the layers is hard to interpolate, and our own script may have corrected it, which moved that phonon by 15 to 27% in two tests.", "The remaining notes are on the crystal's structure and ground state.", "The ground state's two gaps alone don't show whether spin–orbit coupling has inverted the bands.", "With spin–orbit coupling a gap in r²SCAN+rVV10 is usually too narrow, unless the bands are inverted, so it needn't be nearer the real one than the gap without."], "caution": "Some of these results are doubtful; see the notes after them.", "values": {"drift_mobility_300K_cm2_per_V_s": null}, "structure": {"cell": {"a": 4.117, "c": 16.741}, "sites": [["Ge", "2d", "1/3", "2/3", 0.1053], ["As", "2c", 0, 0, 0.3181], ["Te", "1a", 0, 0, 0], ["Te", "2d", "1/3", "2/3", 0.4101], ["Te", "2d", "1/3", "2/3", 0.7925]], "relaxed_in": "r²SCAN+rVV10", "starting_structure": "a calculated one from the Materials Project"}, "ground_state": {"method": "r²SCAN+rVV10", "program": "our DFT code", "energy_above_hull_meV_per_atom": 30, "magnetic_order": "none"}, "notes_on_the_results": {"notes": ["No value is given, since the crystal has imaginary phonons in PBEsol at this structure, which wasn't relaxed in PBEsol. The crystal may distort, or be held by its atoms' own motion, or PBEsol may be wrong at this structure.", "The run's numbers follow all the same, and may be far off. Its mobility at 300 K came out at 350 cm²/(V s) as a mean over directions, with 490 in the basal plane and 68 along c. The imaginary phonons, which reach about 5.3i meV, are left out of the scattering. Real phonons near zero energy scatter too strongly, since nothing here stiffens them as the atoms' own motion would at 300 K.", "The electrons lie in one valley at Γ. The band's next minimum is 0.29 eV further from the gap, in three valleys at M.", "Averaged over the electrons at 300 K, their conductivity mass is 0.18 mₑ as a mean over directions and their density-of-states mass 0.46 mₑ. The mobility and that conductivity mass imply that they lose their momentum every 37 fs.", "With PBEsol's gap widened by 0.19 eV, as much as HSE06 widens it, and without spin–orbit coupling, the electronic permittivity is 58.3 as a mean over directions. The highest phonon has 23 meV.", "With a third as many wavevectors for the carriers, the mobility is 25% lower, so the value isn't converged.", "The permittivity is probably too high, since its mesh of wavevectors passes too near this narrow gap.", "The remaining notes are on the crystal's structure and ground state.", "In r²SCAN+rVV10, a gap as narrow as this crystal's is often half the real one, or less."]}, "run_times": {"this_property": ["ABINIT, PBEsol search for band valleys with its ground state (9 atoms, bands with spin–orbit coupling): 58 min on 32 vCPUs (AMD EPYC).", "ABINIT, PBEsol DFPT electron–phonon coupling with its ground state and iterative Boltzmann mobilities, completed despite an imaginary phonon (9 atoms, 32-point q-mesh, k-meshes up to 66×66×6 near the band edge, bands with spin–orbit coupling): 4.8 h on 60 vCPUs (Intel Xeon)."]}}